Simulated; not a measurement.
{"formula": "V6MnGa", "space_group": "Amm2", "property": "relaxed structure and formation energy", "method": {"name": "r²SCAN", "program": "dft", "known_error": "On magnetic metals in our tests, it missed measured formation enthalpies by 0.08 eV per atom and volumes by 2% on average. Its competing phases and elements may have used any of our builds. Put on one zero, their energies agreed within 0.13 meV per atom in nine of ten, but about one magnetic run in fifty ended in another state."}, "notes": ["A learned potential took the relaxation's first steps, and DFT finished it. No distortion of lower symmetry was looked for, except any that an order of spins or orbitals brings, so the crystal may be unstable against one.", "The hull is built from a list of measured and predicted phases of these elements, in the same method. Most of those were relaxed by a learned potential and then loosely by DFT, which in a few left the potential's cell as it was.", "In our tests the cohesive energies of 22 transition metals missed by 0.4 eV per atom on average, and a compound carries its elements' errors in proportion.", "The states at the Fermi level are averaged over about 0.1 eV.", "A label such as V1 counts that element's sites, in the structure's order.", "The formation energy is relative to bcc V, antiferromagnetic δ-Mn (lower in r²SCAN than its usual form) and α-Ga.", "r²SCAN can give a metal moments that are too large, or that the real one lacks, and can choose the wrong order."], "structure": {"cell": {"a": 4.175, "b": 5.94, "c": 8.487}, "sites": [["V", "2a", 0, 0, 0], ["V", "2b", 0.5, 0, 0.2566], ["V", "4d", 0, 0.2356, 0.2541], ["V", "4e", 0.5, 0.247, 0.5073], ["Mn", "2a", 0, 0, 0.5111], ["Ga", "2b", 0.5, 0, 0.7607]], "relaxed_in": "r²SCAN", "before_relaxation": {"source": "a calculated one from the Alexandria database", "space_group": "Amm2", "cell": {"a": 4.182, "b": 5.939, "c": 8.441}, "sites": [["V", "2a", 0, 0, 0], ["V", "2b", 0.5, 0, 0.2544], ["V", "4d", 0, 0.237, 0.2532], ["V", "4e", 0.5, 0.2438, 0.505], ["Mn", "2a", 0, 0, 0.5102], ["Ga", "2b", 0.5, 0, 0.7595]]}}, "values": {"formation_energy_eV_per_atom": -0.112, "energy_above_hull_meV_per_atom": 86, "cohesive_energy_eV_per_atom": 4.37, "band_gap_eV": 0.0, "states_at_fermi_level_per_eV_per_atom": 0.92, "unenhanced_sommerfeld_coefficient_mJ_per_K2_per_mol_of_atoms": 2.17, "density_g_per_cm3": 6.79, "volume_Å3_per_atom": 13.16, "magnetic_order": "ferrimagnetic", "kind_of_order_is_decided_in_this_method": true, "net_moment_μB_per_formula_unit": 0.04, "dimensions_of_bonding": 3, "is_polar": true, "nearest_neighbours_Å": {"V–V": 2.51, "V–Mn": 2.55, "V–Ga": 2.58}, "neighbours": {"V1": "10 V (6 at 2.57, 2 at 2.61 and 2 at 3.02 Å), 2 Ga at 2.91 Å and 2 Mn at 2.97 Å", "V2": "10 V (8 at 2.51 to 2.59 and 2 at 3.02 Å), 2 Ga at 2.97 Å and 2 Mn at 3.00 Å", "V3": "10 V at 2.51 to 3.14 Å, 2 Mn at 2.59 Å and 2 Ga at 2.61 Å", "V4": "2 Mn at 2.55 Å, 10 V (4 at 2.57 to 2.59 and 6 at 2.93 to 3.01 Å) and 2 Ga at 2.58 and 2.60 Å", "Mn": "12 V (8 at 2.55 to 2.59 and 4 at 2.97 to 3.00 Å) and 2 Ga at 2.97 Å", "Ga": "12 V at 2.58 to 2.97 Å and 2 Mn at 2.97 Å"}, "lowest_mixture_of_other_formulas": [{"formula": "V7Ga", "space_group": "F4_132", "share_of_atoms": 0.5, "formation_energy_eV_per_atom": -0.147, "structure_is_from": "our own calculations"}, {"formula": "V3Ga", "space_group": "Fm-3m", "share_of_atoms": 0.25, "formation_energy_eV_per_atom": -0.278, "structure_is_from": "our own calculations"}, {"formula": "VMn", "space_group": "Pm-3m", "share_of_atoms": 0.25, "formation_energy_eV_per_atom": -0.224, "structure_is_from": "the Materials Project"}], "energy_above_that_mixture_meV_per_atom": 86}, "notes_on_the_results": {"notes": ["Another structure of this formula, one from OQMD in space group Pm-3, lies 59 meV per atom below the crystal. That structure has a formation energy of −0.172 eV per atom and 13.2 Å³ per atom, and is listed with 8 atoms in its primitive cell. On its own mesh of k-points, that structure's gap is zero in r²SCAN."]}, "run_times": {"relaxation_and_ground_state": ["The learned potential PET-OMat, first guess at the structure, which DFT may not use (8 atoms): 6 s on 4 vCPUs (AMD EPYC).", "r²SCAN single point, 2 runs (8 atoms, spin-polarised): 83 s (90 k-points) and 6.3 min (256 k-points, light settings) on 4 vCPUs (Intel Xeon).", "r²SCAN relaxation, 5 runs: from 13 s (8 atoms, 420 k-points, spin-polarised, 7 steps) to 55 s (16 atoms, 200 k-points, spin-polarised, 8 steps) on 16 vCPUs, summing to 2.5 min.", "r²SCAN single point, 37 runs (8 atoms): from 11 s (288 k-points, light settings) to 79 s (288 k-points, spin-polarised, light settings) on 4 vCPUs (Intel Xeon), summing to 27 min.", "r²SCAN single point, 25 runs (spin-polarised): from 5 s (16 atoms, 144 k-points, light settings) to 46 s (16 atoms, 432 k-points) on 16 vCPUs, summing to 7.4 min.", "r²SCAN single point with band energies (8 atoms, 864 k-points, bands at 346 k-points, spin-polarised): 18 s on 16 vCPUs (AMD EPYC).", "Together these used 5.0 vCPU-hours."]}}